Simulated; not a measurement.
{"formula": "MgRhZn", "space_group": "Amm2", "property": "relaxed structure and formation energy", "method": {"name": "r²SCAN", "program": "dft", "known_error": "On alloys and other crystals with few anions or none in our tests, it missed measured formation enthalpies by 0.05 eV per atom and volumes by 1.5% on average. Its competing phases and elements may have used any of our builds. Put on one zero, their energies agreed within 0.13 meV per atom in nine of ten, but about one magnetic run in fifty ended in another state."}, "notes": ["A learned potential took the relaxation's first steps, and DFT finished it. No distortion of lower symmetry was looked for, except any that an order of spins or orbitals brings, so the crystal may be unstable against one.", "The hull is built from a list of measured and predicted phases of these elements, in the same method. Most of those were relaxed by a learned potential and then loosely by DFT, which in a few left the potential's cell as it was.", "In our tests the cohesive energies of 22 transition metals missed by 0.4 eV per atom on average, and a compound carries its elements' errors in proportion.", "The states at the Fermi level are averaged over about 0.1 eV.", "A label such as Mg1 counts that element's sites, in the structure's order.", "The formation energy is relative to hcp Mg, fcc Rh and hcp Zn."], "structure": {"cell": {"a": 4.268, "b": 3.094, "c": 13.251}, "sites": [["Mg", "2a", 0, 0, 0], ["Mg", "2b", 0.5, 0, 0.1978], ["Rh", "2a", 0, 0, 0.3316], ["Rh", "2b", 0.5, 0, 0.5332], ["Zn", "2a", 0, 0, 0.6711], ["Zn", "2b", 0.5, 0, 0.8721]], "relaxed_in": "r²SCAN", "before_relaxation": {"source": "a calculated one from the Open Quantum Materials Database", "space_group": "Amm2", "cell": {"a": 4.31, "b": 3.118, "c": 13.413}, "sites": [["Mg", "2a", 0, 0, 0], ["Mg", "2b", 0.5, 0, 0.1992], ["Rh", "2a", 0, 0, 0.3318], ["Rh", "2b", 0.5, 0, 0.5355], ["Zn", "2a", 0, 0, 0.671], ["Zn", "2b", 0.5, 0, 0.8735]]}}, "values": {"formation_energy_eV_per_atom": -0.449, "energy_above_hull_meV_per_atom": 0, "cohesive_energy_eV_per_atom": 3.32, "band_gap_eV": 0.0, "states_at_fermi_level_per_eV_per_atom": 0.24, "unenhanced_sommerfeld_coefficient_mJ_per_K2_per_mol_of_atoms": 0.56, "density_g_per_cm3": 7.31, "volume_Å3_per_atom": 14.58, "magnetic_order": "none", "dimensions_of_bonding": 3, "is_polar": true, "nearest_neighbours_Å": {"Rh–Zn": 2.63, "Mg–Zn": 2.66, "Mg–Rh": 2.67}, "neighbours": {"Mg1": "6 Rh (4 at 2.67 and 2 at 2.71 Å), 4 Zn (2 at 2.73 and 2 at 2.74 Å) and 2 Mg at 3.09 Å", "Mg2": "6 Zn (4 at 2.66 and 2 at 2.78 Å), 4 Rh (2 at 2.67 and 2 at 2.77 Å) and 2 Mg at 3.09 Å", "Rh1": "6 Zn (2 at 2.63 and 4 at 2.69 Å), 4 Mg (2 at 2.71 and 2 at 2.77 Å) and 2 Rh at 3.09 Å", "Rh2": "4 Zn (2 at 2.64 and 2 at 2.81 Å), 6 Mg at 2.67 Å and 2 Rh at 3.09 Å", "Zn1": "4 Rh (2 at 2.63 and 2 at 2.81 Å), 6 Mg (4 at 2.66 and 2 at 2.74 Å) and 2 Zn at 3.09 Å", "Zn2": "6 Rh (2 at 2.64 and 4 at 2.69 Å), 4 Mg (2 at 2.73 and 2 at 2.78 Å) and 2 Zn at 3.09 Å"}, "lowest_mixture_of_other_formulas": [{"formula": "Mg6Rh5Zn", "space_group": "Immm", "share_of_atoms": 0.4, "formation_energy_eV_per_atom": -0.474, "structure_is_from": "Alexandria"}, {"formula": "Mg2RhZn3", "space_group": "R-3m", "share_of_atoms": 0.333, "formation_energy_eV_per_atom": -0.399, "structure_is_from": "Alexandria"}, {"formula": "MgRh5Zn6", "space_group": "Immm", "share_of_atoms": 0.267, "formation_energy_eV_per_atom": -0.472, "structure_is_from": "Alexandria"}], "energy_above_that_mixture_meV_per_atom": -1}, "notes_on_the_results": {"notes": ["Another structure of this formula, one built by analogy with a form of MgCoZn, in space group Imma, lies 9 meV per atom above the crystal.", "No lower state came from starting with parallel spins."]}, "run_times": {"relaxation_and_ground_state": ["The learned potential PET-MAD, first guess at the structure, which DFT may not use (6 atoms): 12 s on 4 vCPUs (AMD EPYC).", "r²SCAN single point, 5 runs (6 atoms): from 8 s to 15 s (both of those: 360 k-points, spin-polarised, light settings) on 4 vCPUs (AMD EPYC), summing to 55 s.", "r²SCAN relaxation (6 atoms, 450 k-points, 5 steps): 12 s on 4 vCPUs (AMD EPYC).", "r²SCAN relaxation (6 atoms, 960 k-points, 4 steps): 9 s on 16 vCPUs (AMD EPYC).", "r²SCAN single point with band energies (6 atoms, 560 k-points, bands at 418 k-points): 9 s on 16 vCPUs (AMD EPYC).", "Together these used 10 vCPU-minutes."]}}